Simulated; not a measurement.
{"formula": "Zn2NCl", "space_group": "Pna2_1", "property": "spontaneous polarisation and its reversal", "method": {"name": "r²SCAN, by the Berry phase along a path from a relaxed non-polar structure, at 0 K", "program": "The DFT code, with our own scripts for that structure, the path, the branch and the barrier", "known_error": "In our tests on 22 ferroelectric phases, the polarisation at 0 K was typically 28% from the one measured at finite temperature and usually too high, by half or more in all five with barriers under 5 meV per atom. At worst it was 6.6 times the measured one in SrBi₂Ta₂O₉ and 3.5 times in Sn₂P₂S₆, or 1.9 and 2.3 times other published values, which we took up only after seeing those misses. No measurement tests the barrier or the field."}, "notes": ["The polarisation is the change from the reference, a non-polar structure halfway to the reversed crystal, on the one branch that the Berry phase follows over 6 points of a path from there to the crystal, which are interpolated and not relaxed. It is the charge that this route carries, and one that moves other atoms, or turns whole molecules, can give another size or the opposite sign.", "The reference was relaxed with its symmetry held, and is given with its own axes, origin and order of sites.", "The shifts of the crystal's sites run from the reference to the crystal, and are measured from the mean of the Cl atoms.", "The reference is the top of the path. Another route could be easier.", "The ideal field comes from the path's steepest slope of the energy against the polarisation, with the whole crystal turning over at once. Real crystals switch at far lower fields, by moving the walls between domains, if they don't break down first.", "The remaining notes are on the crystal's structure and ground state.", "The gap in r²SCAN is typically 20 to 30% too narrow, by our tests."], "caution": "Some of these results are doubtful; see the notes after them.", "values": {"spontaneous_polarisation_μC_per_cm2": 4.3, "switching_barrier_upper_bound_meV_per_atom": 0.5, "polar_well_depth_upper_bound_meV_per_atom": 0.5, "ideal_switching_field_upper_bound_MV_per_cm": 1.7, "its_components_along_the_axes_μC_per_cm2": {"c": -4.3}, "quanta_between_branches_μC_per_cm2": {"c": 35.3}, "shifts_along_the_polarisation_Å": {"Zn1": -0.09, "Zn2": 0.26, "N": 0.06, "Cl": 0.0}, "reference_band_gap_eV": 2.67, "reference_energy_above_the_crystal_meV_per_atom": 0.5, "reference_structure": {"space_group": "Pnma", "cell": {"a": 6.112, "b": 5.989, "c": 7.456}, "sites": [["Zn", "4a", 0, 0, 0], ["Zn", "4c", 0.1052, 0.25, 0.3351], ["N", "4c", 0.4162, 0.25, 0.3712], ["Cl", "4c", 0.4118, 0.25, 0.8879]]}}, "structure": {"cell": {"a": 6.116, "b": 7.416, "c": 5.952}, "sites": [["Zn", "4a", 0.016, 0.025, 0], ["Zn", "4a", 0.1092, 0.6668, 0.1918], ["N", "4a", 0.0821, 0.1289, 0.725], ["Cl", "4a", 0.0856, 0.6147, 0.735]], "relaxed_in": "r²SCAN", "starting_structure": "a calculated one from the Materials Project"}, "ground_state": {"method": "r²SCAN", "program": "dft", "energy_above_hull_meV_per_atom": 0, "magnetic_order": "none"}, "notes_on_the_results": {"notes": ["So low a barrier is near the least that the calculation resolves, and heat or zero-point motion may leave the real crystal non-polar.", "The path has a gap at every point that was calculated."]}, "run_times": {"this_property": ["r²SCAN relaxation (16 atoms, 36 k-points, 8 steps): 85 s on 4 vCPUs (Intel Xeon).", "r²SCAN single point (16 atoms, 150 k-points): 27 s on 4 vCPUs (Intel Xeon).", "r²SCAN single point with band energies (16 atoms, 36 k-points, bands at 72 k-points): 11 s on 16 vCPUs (Intel Xeon).", "r²SCAN single point with band energies (16 atoms, 36 k-points, bands at 4 k-points): 16 s on 4 vCPUs (Intel Xeon).", "r²SCAN single point with Berry-phase polarisation, 6 runs (16 atoms, 80 k-points): 62 s to 2.1 min each on 4 vCPUs (Intel Xeon), summing to 8.5 min.", "Together these used 45 vCPU-minutes."]}}